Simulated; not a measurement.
{"formula": "LiIr(SO4)2", "space_group": "C2/m", "property": "spin–orbit splittings at the band edges", "method": {"name": "r²SCAN with spin–orbit coupling", "program": "dft", "known_error": "In our tests on 11 semiconductors with no atom heavier than tellurium, r²SCAN's split-off energies were typically 5% under the measured ones (in Carrier and Wei, arXiv:cond-mat/0403409), while its gaps are usually too narrow, and its spin splittings have had only one test against measurement (Sakano et al., arXiv:1205.3005)."}, "notes": ["The bands, and so the gap, were made self-consistent with spin–orbit coupling, with no atom moved.", "The crystal has an inversion, which with time reversal keeps every level twofold, so no band's spins are split.", "Coordinates of k are in the reciprocal axes of the conventional cell.", "The remaining notes are on the crystal's structure and ground state.", "In our tests on compounds of Rh, Ir, Pd, Pt or Au with oxygen or a halogen, the gap in r²SCAN was typically 30 to 50% narrower than HSE06's, which may itself be too wide."], "values": {"r²SCAN_gap_without_the_coupling_eV": 2.17, "r²SCAN_gap_with_the_coupling_eV": 2.13, "valence_top_at": "near k = (0, 0.5, 0)", "conduction_bottom_at": "zone-boundary point k = (0.5, 0.5, −0.5)", "valence_spin_splitting_meV": 0, "valence_spin_splitting_coefficient_α_eV_Å": 0, "conduction_spin_splitting_meV": 0, "conduction_spin_splitting_coefficient_α_eV_Å": 0}, "structure": {"cell": {"a": 7.921, "b": 5.176, "c": 6.524, "beta": 92.04}, "sites": [["Li", "2a", 0, 0, 0], ["Ir", "2c", 0, 0, 0.5], ["S", "4i", 0.346, 0, 0.2664], ["O", "4i", 0.2413, 0, 0.0829], ["O", "4i", 0.2547, 0, 0.4611], ["O", "8j", 0.04, 0.2654, 0.7329]], "relaxed_in": "r²SCAN", "starting_structure": "a calculated one, made by putting other elements into a structure from the Materials Project or the Crystallography Open Database and relaxing it with the learned potential PET-OMat"}, "ground_state": {"method": "r²SCAN", "program": "dft", "energy_above_hull_meV_per_atom": 6, "magnetic_order": "none"}, "notes_on_the_results": {"notes": ["Without the coupling, neither edge is a threefold level that lies clear of the other bands, so no split-off energy is given."]}, "run_times": {"this_property": ["r²SCAN+SOC single point with band energies (12 atoms, 75 k-points, with a search for the band edges over many further k-points): 13 s on 16 vCPUs (AMD EPYC)."]}}